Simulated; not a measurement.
{"formula": "Ag2CdSiSe2S2", "space_group": "Fmm2", "property": "second-order optical susceptibility", "method": {"name": "r²SCAN perturbation theory to third order, for the electrons at low frequency with the ions held", "program": "The DFT code, with our own scripts for the figures over directions", "known_error": "In our tests on CdTe, ZnGeP₂, GaAs and ZnO, whose gaps in r²SCAN are under 1.5 eV, the largest entries were 1.2, 1.2, 1.35 and 3.2 times those measured with infrared light (ZnO's by Zu et al., arXiv:2304.14532), and a smaller entry was far rougher."}, "notes": ["The response has local fields but no excitons, and keeps r²SCAN's own gap, which is about 0.9 eV on its k-mesh, though a mesh can miss the band edges.", "d is half of χ⁽²⁾, in Voigt's notation with x, y and z along a, b and c. Symmetry, and Kleinman's at low frequency, gives the entries that aren't listed, and all change sign in the inverted crystal.", "A powder's d is Kurtz and Perry's root mean square over orientations, which ignores phase matching. The largest d is a size, without its sign.", "A direction in square brackets is a lattice vector's.", "The remaining notes are on the crystal's structure and ground state.", "r²SCAN puts Cu's and Ag's filled d levels too high, so such a compound's gap is typically 0.6 to 1.1 eV too narrow, and can close."], "values": {"powder_d_pm_per_V": 11.5, "largest_d_with_pump_and_harmonic_polarised_alike_pm_per_V": 19.9, "light_polarised_for_that_d": "along [021]", "d_pm_per_V": {"d32": 16.8, "d31": -7.84, "d33": 2.34}, "refractive_indices_for_light_polarised": {"along a": 2.494, "along b": 2.584, "along c": 2.557}, "miller_ratio_pm_per_V": 0.07}, "structure": {"cell": {"a": 7.944, "b": 8.165, "c": 11.811}, "sites": [["Ag", "8b", 0.25, 0.25, 0], ["Cd", "4a", 0, 0, 0.2357], ["Si", "4a", 0, 0, 0.7329], ["Se", "8c", 0, 0.2212, 0.8516], ["S", "8d", 0.2168, 0, 0.6246]], "relaxed_in": "r²SCAN", "starting_structure": "a calculated one from the Open Quantum Materials Database"}, "ground_state": {"method": "r²SCAN", "program": "dft", "energy_above_hull_meV_per_atom": 38, "magnetic_order": "none"}, "notes_on_the_results": {"notes": ["Miller's ratio is the powder's d over the cube of the mean linear susceptibility. The run bounds its own numerical error at 0.02 pm/V in an entry of d."]}, "run_times": {"this_property": ["r²SCAN DFPT Raman tensors and χ⁽²⁾ with their ground state (8 atoms, 4×4×4 k-mesh, 10×10×10 k-mesh for the density and further k-points of its own for the field's response): 9.6 min on 16 vCPUs (AMD EPYC)."]}}